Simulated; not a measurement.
{"material": "amorphous Ga₀.₆Y₀.₄O₁.₅ on SiGe", "family": "amorphous insulators on silicon, germanium and other cubic channels", "design": {"channel": "SiGe", "host": "Ga", "guest": "Y", "share": 0.4, "nitrogen": 0}, "what": "one periodic stack of amorphous Ga₀.₆Y₀.₄O₁.₅ and SiGe(001), with two interfaces", "formula": "Ga31Y21Ge44O94Si44", "method": "A stack is periodic, with two abrupt interfaces on SiGe(001), and has no native oxide, interlayer, hydrogen or fixed charge. The insulator has just enough extra anions to take the electrons of the faces' cut bonds. The channel is an unstrained, ordered cell of eight atoms, and not a random alloy. The insulator was melted and quenched between the faces by the learned potential PET-MAD, with every mass set to 25 u, under restraints that keep the channel whole, its back bonds free of anions, the anions apart and the film unpolarised. Then r²SCAN relaxed it for up to about eight steps at one k-point, with the channel's inner planes held, and lined up the two sides by the potentials at their atoms. The insulator's edges are medians over 6 cells of the glass alone, which PET-MAD quenched and r²SCAN relaxed. They are from PBE0 with 1/ε∞ of exact exchange, in one snapshot of PET-MAD's zero-point and 300 K vibrations. The channel's edges are HSE06's at r²SCAN's lattice, with the valence edge raised as spin–orbit coupling raises r²SCAN's. The code is our DFT code, but for the channel's lattice and spin–orbit shift and the glass's ε∞, which are VASP's.", "check_against_measurements": {"summary": "This method failed its check, against internal photoemission from one group on 12 channels and photoemission from seven groups on silicon. Between channels, a change in the insulator's conduction edge over the channel's valence edge was 0.68 eV off (root mean square), where 0.5 was allowed and predicting no change gives 0.70. A change of insulator was 0.69 eV off for electrons, against 0.64, and 0.87 for holes, against 0.92. Without silica, both were about twice as far off as predicting no change. Against internal photoemission, the conduction edges of insulators other than silica lay 0.5 eV too low on silicon, on average, and 0.5 eV too high on germanium. Barriers for holes were 0.7 eV too high on average, and Al₂O₃'s and HfO₂'s on silicon 0.9 to 2.3 eV too high. Nine of the alloy channels weren't compared, SiGe among them. The channel's gap, which the barrier for electrons subtracts, is unchecked, as are the density, the permittivity and the bonds.", "properties": {}}, "caveats": ["The potential feels no long-range field, and it sets where the ions near the interface end up, and so the interface's dipole. Melting eight pairs again in r²SCAN moved their mean barriers by up to 0.7 eV, and the standard errors leave that out.", "A stack has a gap if r²SCAN gives it over 0.3 eV at its one k-point. The others are averaged in, and the mean is unsound if they are the majority.", "By our own rule, a cell is partly crystallised if its cations' strongest Bragg peak is over half a perfect crystal's. Glassy ones have 0.15 to 0.4 of it, and some lie between.", "The hybrid's gaps of these glasses can miss those of real films by about 2 eV either way. Silica's is 9.9 eV against a measured 8.9 (Afanas'ev and Stesmans, 2000)."], "this_stack": {"electron_barrier_ev": 0.72, "hole_barrier_ev": 3.709, "r2scan_gap_at_one_k_point_ev": 0.969}, "mean_of_all_stacks": {"electron_barrier_ev": 0.778, "hole_barrier_ev": 3.65, "percent_with_a_gap": 100.0}, "partly_crystallised": false, "strongest_bragg_peak_of_the_cations": 0.195, "mean_atom_of_the_channel_faces": {"bonds_to_insulator_anions": 2.125, "bonds_to_insulator_cations": 0.0, "bonds_along_the_face": 0.0, "share_with_under_four_bonds": 0.0}, "largest_force_left_ev_angstrom": 0.08, "quench_ps": 14.4, "structure_from_learned_potential": {"lattice_angstrom": [[11.106, 0.0, 0.0], [0.0, 11.106, 0.0], [0.0, 0.0, 32.158]], "sites_fractional": [["Si", 0.975, 0.9674, 0.4358], ["Ge", 0.2795, 0.2435, 0.4297], ["Si", 0.0416, 0.5044, 0.4289], ["Ge", 0.2304, 0.7306, 0.4313], ["Si", 0.5463, 0.9801, 0.4546], ["Ge", 0.728, 0.2173, 0.4386], ["Si", 0.4649, 0.4749, 0.4353], ["Ge", 0.7775, 0.7506, 0.4239], ["Si", 0.1389, 0.3653, 0.3869], ["Ge", 0.4055, 0.1018, 0.3896], ["Si", 0.1164, 0.8739, 0.3896], ["Ge", 0.3768, 0.6193, 0.3889], ["Si", 0.6144, 0.3676, 0.3943], ["Ge", 0.8814, 0.1196, 0.3928], ["Si", 0.6143, 0.8758, 0.3921], ["Ge", 0.8963, 0.6084, 0.3855], ["Si", 0.0028, 0.2472, 0.3473], ["Ge", 0.2485, 0.0024, 0.3475], ["Si", 0.0048, 0.7493, 0.3442], ["Ge", 0.2489, 0.4997, 0.344], ["Si", 0.5018, 0.249, 0.3457], ["Ge", 0.7446, 0.0002, 0.3478], ["Si", 0.5021, 0.7487, 0.347], ["Ge", 0.7433, 0.4934, 0.348], ["Si", 0.1223, 0.125, 0.3022], ["Ge", 0.3778, 0.375, 0.3022], ["Si", 0.1223, 0.625, 0.3022], ["Ge", 0.3778, 0.875, 0.3022], ["Si", 0.6223, 0.125, 0.3022], ["Ge", 0.8778, 0.375, 0.3022], ["Si", 0.6223, 0.625, 0.3022], ["Ge", 0.8778, 0.875, 0.3022], ["Si", 0.0027, 0.0, 0.259], ["Ge", 0.2472, 0.25, 0.259], ["Si", 0.0027, 0.5, 0.259], ["Ge", 0.2472, 0.75, 0.259], ["Si", 0.5027, 0.0, 0.259], ["Ge", 0.7472, 0.25, 0.259], ["Si", 0.5027, 0.5, 0.259], ["Ge", 0.7472, 0.75, 0.259], ["Si", 0.1223, 0.375, 0.2159], ["Ge", 0.3778, 0.125, 0.2159], ["Si", 0.1223, 0.875, 0.2159], ["Ge", 0.3778, 0.625, 0.2159], ["Si", 0.6223, 0.375, 0.2159], ["Ge", 0.8778, 0.125, 0.2159], ["Si", 0.6223, 0.875, 0.2159], ["Ge", 0.8778, 0.625, 0.2159], ["Si", 0.0027, 0.25, 0.1727], ["Ge", 0.2472, 0.0, 0.1727], ["Si", 0.0027, 0.75, 0.1727], ["Ge", 0.2472, 0.5, 0.1727], ["Si", 0.5027, 0.25, 0.1727], ["Ge", 0.7472, 0.0, 0.1727], ["Si", 0.5027, 0.75, 0.1727], ["Ge", 0.7472, 0.5, 0.1727], ["Si", 0.1223, 0.125, 0.1295], ["Ge", 0.3778, 0.375, 0.1295], ["Si", 0.1223, 0.625, 0.1295], ["Ge", 0.3778, 0.875, 0.1295], ["Si", 0.6223, 0.125, 0.1295], ["Ge", 0.8778, 0.375, 0.1295], ["Si", 0.6223, 0.625, 0.1295], ["Ge", 0.8778, 0.875, 0.1295], ["Si", 0.9974, 0.0078, 0.0843], ["Ge", 0.2428, 0.2542, 0.0844], ["Si", 0.9992, 0.498, 0.083], ["Ge", 0.2395, 0.7618, 0.0884], ["Si", 0.4974, 0.0045, 0.0852], ["Ge", 0.7493, 0.2489, 0.0863], ["Si", 0.4995, 0.5023, 0.0886], ["Ge", 0.748, 0.7532, 0.0855], ["Si", 0.1145, 0.3692, 0.0369], ["Ge", 0.3766, 0.1365, 0.0404], ["Si", 0.1251, 0.8866, 0.041], ["Ge", 0.3831, 0.6447, 0.0517], ["Si", 0.6167, 0.3771, 0.0462], ["Ge", 0.8953, 0.1529, 0.0398], ["Si", 0.624, 0.8824, 0.0436], ["Ge", 0.8801, 0.6346, 0.0394], ["Si", 0.0777, 0.2487, 0.9727], ["Ge", 0.2415, 0.0234, 0.9931], ["Si", 0.0305, 0.7422, 0.9988], ["Ge", 0.2411, 0.5355, 0.0115], ["Si", 0.5221, 0.2431, 0.9987], ["Ge", 0.7348, 0.0371, 0.0048], ["Si", 0.5101, 0.7466, 0.0041], ["Ge", 0.716, 0.5247, 0.0034], ["O", 0.1428, 0.6143, 0.5703], ["O", 0.7206, 0.9829, 0.7958], ["O", 0.1845, 0.8325, 0.7973], ["Y", 0.8134, 0.4847, 0.502], ["O", 0.3201, 0.3087, 0.7633], ["Ga", 0.2863, 0.2626, 0.6124], ["O", 0.9479, 0.8235, 0.6876], ["Ga", 0.9683, 0.9989, 0.5409], ["O", 0.8103, 0.9174, 0.5388], ["O", 0.8744, 0.4803, 0.7724], ["Ga", 0.1759, 0.2312, 0.7502], ["O", 0.7696, 0.2852, 0.4886], ["Ga", 0.2182, 0.6776, 0.692], ["O", 0.0099, 0.1643, 0.5464], ["O", 0.9057, 0.4856, 0.8626], ["O", 0.7688, 0.677, 0.4759], ["O", 0.996, 0.7519, 0.8648], ["Ga", 0.8669, 0.7236, 0.6522], ["O", 0.2033, 0.2941, 0.9498], ["O", 0.4751, 0.874, 0.826], ["O", 0.0727, 0.3194, 0.716], ["O", 0.592, 0.6304, 0.9872], ["O", 0.6846, 0.7074, 0.8201], ["O", 0.0003, 0.7911, 0.9508], ["Ga", 0.1708, 0.1242, 0.8413], ["Y", 0.9077, 0.0636, 0.8136], ["Ga", 0.0482, 0.3894, 0.8494], ["Ga", 0.6908, 0.0677, 0.9025], ["Ga", 0.9541, 0.5693, 0.7315], ["Ga", 0.4603, 0.0511, 0.8334], ["O", 0.3072, 0.0441, 0.8577], ["Y", 0.961, 0.1946, 0.6131], ["Y", 0.6264, 0.2126, 0.6457], ["Y", 0.5695, 0.8504, 0.6745], ["O", 0.3978, 0.932, 0.6536], ["Y", 0.6624, 0.1245, 0.7527], ["O", 0.0322, 0.0088, 0.4796], ["Ga", 0.4917, 0.0934, 0.5733], ["Ga", 0.9343, 0.2292, 0.7091], ["O", 0.6508, 0.4307, 0.5418], ["O", 0.6409, 0.0919, 0.4574], ["O", 0.5034, 0.68, 0.8954], ["O", 0.1014, 0.5237, 0.9076], ["O", 0.4539, 0.2346, 0.8466], ["O", 0.8668, 0.8721, 0.4463], ["Y", 0.3233, 0.4228, 0.8215], ["Y", 0.5131, 0.5075, 0.9303], ["O", 0.8245, 0.2947, 0.6727], ["O", 0.448, 0.2119, 0.6125], ["O", 0.9627, 0.6987, 0.6061], ["Ga", 0.1371, 0.4183, 0.6713], ["Y", 0.9589, 0.9834, 0.9239], ["O", 0.4755, 0.3009, 0.9554], ["Ga", 0.086, 0.6869, 0.9103], ["Y", 0.4431, 0.3775, 0.5277], ["Ga", 0.2979, 0.6105, 0.5892], ["O", 0.7179, 0.4662, 0.952], ["O", 0.4106, 0.01, 0.4679], ["O", 0.3637, 0.7564, 0.5702], ["O", 0.0972, 0.8923, 0.5437], ["Ga", 0.3381, 0.8883, 0.6029], ["O", 0.7239, 0.0136, 0.6971], ["Ga", 0.6212, 0.8509, 0.7953], ["Ga", 0.4045, 0.1807, 0.7384], ["O", 0.9573, 0.9534, 0.7578], ["Ga", 0.7624, 0.9411, 0.596], ["O", 0.5344, 0.0274, 0.8897], ["O", 0.6774, 0.2898, 0.7996], ["O", 0.8106, 0.5298, 0.6104], ["O", 0.8573, 0.2, 0.7581], ["O", 0.9611, 0.2703, 0.9438], ["Ga", 0.0657, 0.8294, 0.754], ["Y", 0.6217, 0.5815, 0.5959], ["O", 0.2645, 0.3257, 0.5581], ["O", 0.9777, 0.6948, 0.7675], ["O", 0.4804, 0.0843, 0.7775], ["O", 0.5379, 0.6647, 0.6528], ["O", 0.0952, 0.5613, 0.6996], ["O", 0.0338, 0.4022, 0.6273], ["Y", 0.0951, 0.315, 0.5186], ["O", 0.3774, 0.3646, 0.4549], ["Ga", 0.7247, 0.8031, 0.5116], ["Ga", 0.6981, 0.2673, 0.5424], ["O", 0.1914, 0.8259, 0.7153], ["O", 0.6329, 0.7118, 0.5469], ["Y", 0.3696, 0.7577, 0.7741], ["O", 0.4911, 0.5429, 0.4796], ["Ga", 0.6006, 0.3075, 0.8496], ["O", 0.2835, 0.6084, 0.6456], ["O", 0.6908, 0.2334, 0.8918], ["O", 0.585, 0.8702, 0.4875], ["Y", 0.4066, 0.8605, 0.9044], ["Y", 0.3561, 0.2014, 0.9083], ["Ga", 0.2337, 0.4453, 0.925], ["O", 0.5454, 0.8192, 0.7439], ["O", 0.3622, 0.4209, 0.8906], ["O", 0.0931, 0.0981, 0.974], ["O", 0.6153, 0.0208, 0.6051], ["O", 0.6116, 0.4677, 0.8668], ["O", 0.7353, 0.8103, 0.632], ["O", 0.7741, 0.0009, 0.9513], ["O", 0.9249, 0.2682, 0.8386], ["O", 0.2621, 0.1165, 0.7189], ["Ga", 0.9832, 0.5313, 0.5931], ["Y", 0.4384, 0.5147, 0.6779], ["O", 0.7646, 0.2284, 0.5917], ["Y", 0.8774, 0.6382, 0.8234], ["O", 0.1301, 0.6089, 0.4481], ["O", 0.3087, 0.0227, 0.9433], ["O", 0.9823, 0.0899, 0.6826], ["O", 0.1842, 0.8534, 0.6234], ["Ga", 0.1303, 0.8491, 0.8496], ["O", 0.8396, 0.5857, 0.6892], ["O", 0.3585, 0.0032, 0.5603], ["O", 0.6141, 0.4209, 0.6521], ["O", 0.2914, 0.3711, 0.6585], ["O", 0.4265, 0.5964, 0.8107], ["O", 0.6209, 0.1405, 0.9864], ["O", 0.1317, 0.6404, 0.9875], ["O", 0.2115, 0.1936, 0.4772], ["O", 0.2884, 0.7907, 0.4788], ["O", 0.8298, 0.019, 0.8759], ["O", 0.9803, 0.426, 0.4656], ["Ga", 0.7792, 0.4518, 0.6593], ["O", 0.1412, 0.4702, 0.8135], ["O", 0.1793, 0.2738, 0.8655], ["O", 0.4382, 0.8128, 0.9683], ["O", 0.5456, 0.2018, 0.5338], ["O", 0.2162, 0.7873, 0.8944], ["O", 0.1666, 0.1564, 0.6267], ["O", 0.9546, 0.4471, 0.545], ["Ga", 0.0947, 0.7755, 0.5833], ["Ga", 0.5564, 0.6219, 0.8452], ["Y", 0.4576, 0.7203, 0.512], ["Y", 0.8265, 0.3657, 0.9082], ["Y", 0.24, 0.9894, 0.5005], ["O", 0.3448, 0.622, 0.7254], ["O", 0.0631, 0.0031, 0.8613], ["O", 0.1009, 0.1466, 0.7908], ["O", 0.4317, 0.5288, 0.5708], ["Ga", 0.8817, 0.9646, 0.7045], ["O", 0.3275, 0.52, 0.9648], ["Ga", 0.8365, 0.3354, 0.7948], ["O", 0.5366, 0.2098, 0.7067], ["O", 0.9145, 0.0048, 0.6008], ["Y", 0.1838, 0.002, 0.6702]]}, "structure_after_r2scan": {"lattice_angstrom": [[11.106, 0.0, 0.0], [0.0, 11.106, 0.0], [0.0, 0.0, 32.158]], "sites_fractional": [["Si", 0.9726, 0.9654, 0.4338], ["Ge", 0.2822, 0.2422, 0.4287], ["Si", 0.0406, 0.4995, 0.4272], ["Ge", 0.2237, 0.7275, 0.4304], ["Si", 0.5467, 0.9766, 0.4495], ["Ge", 0.7228, 0.2174, 0.4367], ["Si", 0.4602, 0.4782, 0.4369], ["Ge", 0.7821, 0.7445, 0.4214], ["Si", 0.1397, 0.3606, 0.3865], ["Ge", 0.4091, 0.1012, 0.3894], ["Si", 0.1166, 0.873, 0.3887], ["Ge", 0.3747, 0.62, 0.3893], ["Si", 0.6111, 0.3696, 0.3951], ["Ge", 0.879, 0.1215, 0.3929], ["Si", 0.6203, 0.8673, 0.3907], ["Ge", 0.899, 0.6044, 0.3834], ["Si", 0.0012, 0.2461, 0.3465], ["Ge", 0.2498, 0.0033, 0.3472], ["Si", 0.005, 0.7493, 0.3432], ["Ge", 0.2481, 0.4983, 0.3438], ["Si", 0.499, 0.2492, 0.3455], ["Ge", 0.745, 0.999, 0.3472], ["Si", 0.5011, 0.7472, 0.3462], ["Ge", 0.7413, 0.4918, 0.3474], ["Si", 0.1223, 0.125, 0.3022], ["Ge", 0.3778, 0.375, 0.3022], ["Si", 0.1223, 0.625, 0.3022], ["Ge", 0.3778, 0.875, 0.3022], ["Si", 0.6223, 0.125, 0.3022], ["Ge", 0.8778, 0.375, 0.3022], ["Si", 0.6223, 0.625, 0.3022], ["Ge", 0.8778, 0.875, 0.3022], ["Si", 0.0027, 0.0, 0.259], ["Ge", 0.2472, 0.25, 0.259], ["Si", 0.0027, 0.5, 0.259], ["Ge", 0.2472, 0.75, 0.259], ["Si", 0.5027, 0.0, 0.259], ["Ge", 0.7472, 0.25, 0.259], ["Si", 0.5027, 0.5, 0.259], ["Ge", 0.7472, 0.75, 0.259], ["Si", 0.1223, 0.375, 0.2159], ["Ge", 0.3778, 0.125, 0.2159], ["Si", 0.1223, 0.875, 0.2159], ["Ge", 0.3778, 0.625, 0.2159], ["Si", 0.6223, 0.375, 0.2159], ["Ge", 0.8778, 0.125, 0.2159], ["Si", 0.6223, 0.875, 0.2159], ["Ge", 0.8778, 0.625, 0.2159], ["Si", 0.0027, 0.25, 0.1727], ["Ge", 0.2472, 0.0, 0.1727], ["Si", 0.0027, 0.75, 0.1727], ["Ge", 0.2472, 0.5, 0.1727], ["Si", 0.5027, 0.25, 0.1727], ["Ge", 0.7472, 0.0, 0.1727], ["Si", 0.5027, 0.75, 0.1727], ["Ge", 0.7472, 0.5, 0.1727], ["Si", 0.1223, 0.125, 0.1295], ["Ge", 0.3778, 0.375, 0.1295], ["Si", 0.1223, 0.625, 0.1295], ["Ge", 0.3778, 0.875, 0.1295], ["Si", 0.6223, 0.125, 0.1295], ["Ge", 0.8778, 0.375, 0.1295], ["Si", 0.6223, 0.625, 0.1295], ["Ge", 0.8778, 0.875, 0.1295], ["Si", 0.9978, 0.0084, 0.0846], ["Ge", 0.244, 0.2528, 0.084], ["Si", 0.9989, 0.4971, 0.0822], ["Ge", 0.2417, 0.7591, 0.0887], ["Si", 0.4999, 0.002, 0.0854], ["Ge", 0.7495, 0.2479, 0.0864], ["Si", 0.4999, 0.5018, 0.0888], ["Ge", 0.75, 0.7518, 0.0856], ["Si", 0.1169, 0.3689, 0.0355], ["Ge", 0.382, 0.1343, 0.0407], ["Si", 0.1287, 0.8865, 0.0423], ["Ge", 0.3861, 0.6442, 0.0511], ["Si", 0.6181, 0.377, 0.0462], ["Ge", 0.8988, 0.1543, 0.0394], ["Si", 0.6271, 0.8805, 0.0431], ["Ge", 0.8832, 0.6362, 0.038], ["Si", 0.0843, 0.2414, 0.9728], ["Ge", 0.2513, 0.0162, 0.9943], ["Si", 0.0372, 0.7461, 0.9986], ["Ge", 0.2457, 0.5352, 0.0107], ["Si", 0.5273, 0.2404, 0.9989], ["Ge", 0.7403, 0.0348, 0.0055], ["Si", 0.5158, 0.7429, 0.0038], ["Ge", 0.7202, 0.5224, 0.0037], ["O", 0.1499, 0.6052, 0.5675], ["O", 0.7263, 0.9659, 0.7962], ["O", 0.1923, 0.813, 0.797], ["Y", 0.8126, 0.4806, 0.5001], ["O", 0.3238, 0.2876, 0.7625], ["Ga", 0.2832, 0.2528, 0.6106], ["O", 0.932, 0.7931, 0.6844], ["Ga", 0.9666, 0.9912, 0.5386], ["O", 0.8128, 0.9074, 0.5366], ["O", 0.8811, 0.4622, 0.773], ["Ga", 0.181, 0.2106, 0.7478], ["O", 0.7672, 0.2824, 0.487], ["Ga", 0.2173, 0.661, 0.6931], ["O", 0.0088, 0.157, 0.5442], ["O", 0.9167, 0.4573, 0.8624], ["O", 0.7722, 0.6696, 0.4732], ["O", 0.0059, 0.7284, 0.8642], ["Ga", 0.857, 0.6948, 0.6467], ["O", 0.2075, 0.2869, 0.9486], ["O", 0.4831, 0.8569, 0.8259], ["O", 0.0752, 0.2954, 0.7136], ["O", 0.5958, 0.6254, 0.9866], ["O", 0.6939, 0.689, 0.8207], ["O", 0.0088, 0.7969, 0.9506], ["Ga", 0.1804, 0.1005, 0.8392], ["Y", 0.9147, 0.0441, 0.8124], ["Ga", 0.0541, 0.3594, 0.8462], ["Ga", 0.6996, 0.0571, 0.9023], ["Ga", 0.9518, 0.556, 0.7312], ["Ga", 0.4697, 0.0359, 0.8331], ["O", 0.3179, 0.0275, 0.8575], ["Y", 0.9588, 0.1859, 0.6105], ["Y", 0.6243, 0.2004, 0.643], ["Y", 0.5754, 0.8339, 0.6754], ["O", 0.4081, 0.914, 0.6521], ["Y", 0.6673, 0.1034, 0.7515], ["O", 0.0288, 0.0049, 0.4781], ["Ga", 0.4922, 0.0844, 0.5703], ["Ga", 0.9356, 0.2065, 0.7065], ["O", 0.6505, 0.4298, 0.5406], ["O", 0.6356, 0.0931, 0.4556], ["O", 0.5077, 0.6659, 0.8946], ["O", 0.1002, 0.5176, 0.913], ["O", 0.4602, 0.2228, 0.8465], ["O", 0.8655, 0.869, 0.4442], ["Y", 0.3318, 0.4028, 0.821], ["Y", 0.5171, 0.4968, 0.931], ["O", 0.8292, 0.2767, 0.6696], ["O", 0.4432, 0.1966, 0.6111], ["O", 0.9683, 0.6899, 0.6027], ["Ga", 0.1339, 0.4032, 0.6709], ["Y", 0.9683, 0.9973, 0.9256], ["O", 0.4788, 0.2928, 0.9548], ["Ga", 0.0935, 0.6805, 0.9134], ["Y", 0.441, 0.3768, 0.5295], ["Ga", 0.3015, 0.597, 0.5893], ["O", 0.7251, 0.4611, 0.9523], ["O", 0.4116, 0.9856, 0.4681], ["O", 0.3786, 0.7358, 0.5695], ["O", 0.0967, 0.886, 0.5416], ["Ga", 0.3495, 0.871, 0.6015], ["O", 0.7261, 0.9898, 0.6968], ["Ga", 0.6301, 0.8321, 0.796], ["Ga", 0.4102, 0.1622, 0.7369], ["O", 0.9599, 0.9322, 0.7558], ["Ga", 0.7621, 0.9284, 0.5934], ["O", 0.5456, 0.0138, 0.8878], ["O", 0.6822, 0.2704, 0.7992], ["O", 0.8099, 0.5366, 0.613], ["O", 0.8595, 0.1802, 0.7557], ["O", 0.9697, 0.2401, 0.9407], ["Ga", 0.0716, 0.8115, 0.755], ["Y", 0.6196, 0.5833, 0.5937], ["O", 0.26, 0.3176, 0.5563], ["O", 0.9814, 0.6776, 0.7683], ["O", 0.4852, 0.0681, 0.7771], ["O", 0.5415, 0.6521, 0.6526], ["O", 0.0959, 0.5429, 0.7008], ["O", 0.0325, 0.395, 0.6259], ["Y", 0.0922, 0.3073, 0.5158], ["O", 0.3742, 0.3659, 0.4555], ["Ga", 0.7274, 0.7962, 0.5082], ["Ga", 0.6955, 0.265, 0.5406], ["O", 0.1825, 0.8123, 0.7119], ["O", 0.6294, 0.7087, 0.543], ["Y", 0.3798, 0.7366, 0.7748], ["O", 0.4795, 0.5487, 0.4816], ["Ga", 0.6085, 0.2934, 0.8497], ["O", 0.2793, 0.6017, 0.6452], ["O", 0.6983, 0.2235, 0.8925], ["O", 0.5962, 0.87, 0.4833], ["Y", 0.4136, 0.8483, 0.9032], ["Y", 0.3581, 0.192, 0.9082], ["Ga", 0.2368, 0.4399, 0.9251], ["O", 0.553, 0.8007, 0.7447], ["O", 0.3626, 0.4091, 0.89], ["O", 0.1058, 0.0932, 0.9777], ["O", 0.6199, 0.0168, 0.601], ["O", 0.6188, 0.4533, 0.8672], ["O", 0.7297, 0.7934, 0.6265], ["O", 0.7817, 0.9991, 0.9516], ["O", 0.9344, 0.2435, 0.8335], ["O", 0.2691, 0.0992, 0.7155], ["Ga", 0.9913, 0.5242, 0.5908], ["Y", 0.4377, 0.5009, 0.673], ["O", 0.7646, 0.228, 0.5895], ["Y", 0.887, 0.6149, 0.8247], ["O", 0.1268, 0.6043, 0.4471], ["O", 0.3129, 0.0156, 0.9434], ["O", 0.9835, 0.0661, 0.6807], ["O", 0.192, 0.8463, 0.6193], ["Ga", 0.1354, 0.8289, 0.8495], ["O", 0.8359, 0.5633, 0.6904], ["O", 0.3676, 0.9825, 0.5574], ["O", 0.6153, 0.4045, 0.6508], ["O", 0.2876, 0.3591, 0.6569], ["O", 0.4362, 0.5766, 0.8101], ["O", 0.6282, 0.1399, 0.9868], ["O", 0.1402, 0.6463, 0.9867], ["O", 0.2124, 0.187, 0.4755], ["O", 0.2745, 0.7861, 0.479], ["O", 0.8407, 0.015, 0.8758], ["O", 0.9785, 0.4226, 0.4645], ["Ga", 0.7785, 0.4355, 0.6582], ["O", 0.1497, 0.4482, 0.8137], ["O", 0.184, 0.2494, 0.8643], ["O", 0.4463, 0.8068, 0.9669], ["O", 0.5413, 0.2016, 0.533], ["O", 0.2255, 0.7729, 0.8939], ["O", 0.1633, 0.146, 0.6245], ["O", 0.9516, 0.4398, 0.5443], ["Ga", 0.0996, 0.7673, 0.5804], ["Ga", 0.5644, 0.6051, 0.8454], ["Y", 0.4556, 0.7406, 0.5067], ["Y", 0.8331, 0.3537, 0.9109], ["Y", 0.2366, 0.9847, 0.499], ["O", 0.3486, 0.6084, 0.7242], ["O", 0.0704, 0.984, 0.86], ["O", 0.1119, 0.12, 0.7883], ["O", 0.4324, 0.4974, 0.5831], ["Ga", 0.8838, 0.9382, 0.7025], ["O", 0.3329, 0.5154, 0.9642], ["Ga", 0.8404, 0.3152, 0.7925], ["O", 0.543, 0.189, 0.7053], ["O", 0.9116, 0.9977, 0.5986], ["Y", 0.1829, 0.9893, 0.6673]]}, "definitions": "The barrier for holes is the channel's valence edge less the insulator's, and that for electrons is the insulator's conduction edge less the channel's. By our own rule, the glass's valence edge passes over one filled level for every 20 anions, which in oxides usually puts it 0.2 to 0.7 eV under the highest, and with nitrogen can put it further. Its conduction edge passes over up to as many empty levels that are spread over fewer than ten atoms.", "run_times": ["r²SCAN and HSE06 on the channel's crystal in our DFT code (8 atoms): 40 s on 16 vCPUs (AMD EPYC).", "melt, quench and vibrations of the glass with PET-MAD, 6 runs (110 atoms): 1,584 to 2,793 s each on 4 vCPUs (AMD EPYC).", "r²SCAN relaxation of the glass in our DFT code, 6 runs (110 atoms): 148 to 642 s each on 16 vCPUs (AMD EPYC).", "levels of the glass in our DFT code, once with HSE06 and twice with dielectric-dependent PBE0, 6 runs (110 atoms): 291 to 576 s each on 16 vCPUs (AMD EPYC).", "melt and quench of the insulator on the channel with PET-MAD, 10 runs (234 atoms): 599 to 1,434 s each on 16 vCPUs (AMD EPYC, Intel Xeon).", "r²SCAN relaxation of the stack in our DFT code, 10 runs (234 atoms): 164 to 559 s each on 16 vCPUs (AMD EPYC, Intel Xeon)."]}